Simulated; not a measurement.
{"formula": "Ga2O3", "space_group": "C2/m", "property": "point defect", "of": {"defect": "interstitial Al"}, "method": {"name": "HSE06 supercell at one k-point, with the atoms relaxed from where r²SCAN left them after a search in PBEsol, and corrected for its size, with r²SCAN's changes of energy in a larger supercell of 160 atoms", "program": "VASP 6.6.1, with our DFT code for the band gap and the permittivities, and pydefect 0.10.1 for the correction", "known_error": "This sort of defect wasn't checked systematically, but donors' levels deeper than 0.1 eV were 0.3 eV from measured ones on average, and anion vacancies' 0.5 eV; those tests had no larger supercell and no relaxation in the hybrid. This method failed a later check on impurities of many sorts, though it would have passed without the cases in Ge. It missed 11 of 52 measured levels, and we allowed at most a fifth. With each missed one put at a band edge, it was off by 17% of the gap on average, and a guess of mid-gap by 24%. That leaves out 54 more, which it hadn't settled or hadn't been run for. Of the 33 in hosts other than Ge it missed 2, and was off by 9%, against that guess's 24%."}, "notes": ["Charges from +3 to +1 were calculated, in a supercell of 80 atoms whose images lie 9.5 Å apart. There, at one mean-value k-point, away from Γ, VASP relaxed 24 defect structures with PBEsol, and then, with r²SCAN, the best at each charge that the defect held. A relaxation stops, often at its first step in the second functional, once it is predicted to gain under 4 meV more in the first or 8 meV in the second, and that gain is counted. One that runs out of steps may have up to 50 meV left. The size correction (after Kumagai and Oba) uses a static permittivity of 10.0 to 12.4 by axis.", "Only its likeliest places were calculated, so a lower one may have been missed. Only the nearest neighbours are listed, so longer bonds may be left out.", "The remaining notes are on the crystal's structure and ground state.", "The gap in r²SCAN is typically 20 to 30% too narrow, by our tests."], "caution": "Some of these results are doubtful; see the notes after them.", "structure": {"cell": {"a": 12.255, "b": 3.039, "c": 5.808, "beta": 103.81}, "sites": [["Ga", "4i", 0.0905, 0, 0.2948], ["Ga", "4i", 0.3413, 0, 0.1855], ["O", "4i", 0.1642, 0, 0.6092], ["O", "4i", 0.1733, 0, 0.0635], ["O", "4i", 0.4963, 0, 0.7562]], "relaxed_in": "r²SCAN", "starting_structure": "a measured one from the Crystallography Open Database"}, "values": {"host_band_gap_eV": 4.21, "stable_charges": null, "transition_levels": [{"charges": "+3/+2", "above_valence_band_eV": null, "below_conduction_band_eV": null}, {"charges": "+2/+1", "above_valence_band_eV": null, "below_conduction_band_eV": null}, {"charges": "+1/0", "above_valence_band_eV": null, "below_conduction_band_eV": null}]}, "ground_state": {"method": "r²SCAN", "program": "our DFT code", "energy_above_hull_meV_per_atom": 0, "magnetic_order": "none"}, "notes_on_the_results": {"notes": ["VASP then relaxed the perfect cell and four of the defect's structures in HSE06, on the same lattice. The perfect cell's atoms moved by up to 0.01 Å, which gained 0.03 eV, and the defect's structures were given the same moves beforehand. The valence-band top is the perfect cell's highest level, moved by r²SCAN's step from its k-point to the true top. The gap of 4.21 eV is HSE06's by our DFT code on r²SCAN's structure, plus the 0.03 eV by which relaxing widened it at the cell's k-point.", "With r²SCAN, VASP also relaxed the states that are stable or nearly so in a larger supercell, of 160 atoms whose images lie 12.2 Å apart, and corrected them likewise. That changed their energies by +0.17 eV at +3. HSE06 wasn't run in that cell, and its energies at those charges are given the same changes.", "As the Fermi level rises through the gap, the defect's charge seems to go from +3 to +2, then +1, then 0. (+3/+2) isn't settled: at a charge of +2, no state was found that holds its electron, but with a calculated band mass of 0.26 free-electron masses that would be bound too tightly for a hydrogen-like model. (+2/+1) isn't settled: at a charge of +2, no state was found that holds its electron, but with a calculated band mass of 0.26 free-electron masses that would be bound too tightly for a hydrogen-like model. (+1/0) isn't settled: at a charge of +1, a further electron may well be held like the one before it, but this method can't show by how much. It isn't known whether the defect can turn negative.", "Counting from the valence-band top, the study from r²SCAN's energies, in HSE06's gap of 4.18 eV on r²SCAN's structure, has (+3/+2) not settled; (+2/+1) not settled; (+1/0) not settled. Not all of that study's levels are settled.", "At a charge of +3, it has 5 O at 1.79 to 2.11 Å, and one Ga atom has moved 1.6 Å away from it.", "The defect's own relaxation in HSE06 gained 0.12 eV at +3, 0.03 eV at +2 and 0.03 eV at +1.", "These further numbers aren't settled. Another state at a charge of +2 isn't counted, since some of the charge is in a band. If it is counted, then by HSE06's own states, at +3, +2 and +1, (+3/+2) lies 0.34 eV below the conduction-band bottom, and (+2/+1) lies 0.85 eV inside the conduction band. The energy of so spread an electron depends on the cell. At its one k-point, the perfect crystal's lowest empty level lies 0.88 eV above the conduction-band bottom, and the electron gains up to 0.16 eV by exchange with itself.", "HSE06 often makes so wide a gap too narrow, by a few tenths of an eV or, in the widest, by over 2 eV, so levels may lie further from one edge or both than is given, and one just inside the true gap may be missed.", "This defect has settled charges or levels only in r²SCAN, so no other functional confirms them.", "Across a series of dopants between the atoms in this crystal, r²SCAN, HSE06 and DD-RSH-CAM mostly agree on the trend of the levels that all three give as values. Among 9 dopants, 30 pairs of those levels have the same charges and lie at least 5% of the gap apart in some functional, and all three put 28 of these pairs in the same order. That leaves out any level that one of them doesn't settle, on which they may agree less. On whether a dopant can turn positive, negative, both or neither anywhere in the gap, they agree for 9 of the 9 whose stable charges all three give."]}, "run_times": {"this_property": ["Our DFT code, r²SCAN single point (10 atoms, 96 k-points): 14 s on 4 vCPUs (Intel Xeon).", "Our DFT code, HSE06 single point with band energies (10 atoms, 72 k-points, bands at 5 k-points): 32 s on 16 vCPUs (Intel Xeon).", "Our DFT code, r²SCAN single point with band energies (10 atoms, 200 k-points, bands at 4 k-points): 5 s on 4 vCPUs (Intel Xeon).", "Our DFT code, r²SCAN DFPT Γ-point phonons, permittivity and Born charges with their ground state (10 atoms, 96 k-points, further k-points of its own for the field's response): 20 s on 16 vCPUs (Intel Xeon).", "pydefect, finite-size charge corrections, 32 runs: 2 to 4 s each on 4 vCPUs (AMD EPYC), summing to 79 s.", "Its runs, timed or not, include those on the perfect crystal, and the semilocal search for the defect's structures."]}}